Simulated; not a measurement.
{"formula": "NaErO2", "space_group": "C2/c", "property": "refractive index and optical absorption", "method": {"name": "r²SCAN by independent particles, moved to HSE06's gap, without excitons, local fields, phonons or spin–orbit coupling", "program": "our DFT code"}, "notes": ["The 4f electrons of Er are held in the core, so every transition from or to them is missing, and the real crystal can absorb light below these onsets.", "The remaining notes are on the crystal's structure and ground state.", "Er is calculated as trivalent, with its 4f electrons held in the core, so their moment and levels are left out. Its PAW file is pslibrary's, regenerated with an added f projector that was set by agreement with VASP.", "The gap in r²SCAN is usually too narrow, but the 4f levels that are left out, above all Pr's and Tb's, can really lie inside a wide gap, and make the real one narrower still."], "values": {"refractive_index_at_long_wavelengths": 1.81, "electronic_permittivity": 3.28, "refractive_index_at_589_nm": 1.84, "refractive_index_at_589_nm_by_polarisation": {"nearly perpendicular to the bc plane": 1.81, "along b": 1.84, "at 8° from c": 1.86}, "birefringence_at_long_wavelengths": 0.051, "birefringence_at_589_nm": 0.054, "abbe_number": 43, "onset_of_direct_absorption_at_1_per_μm_eV": 5.89, "onset_above_band_gap_eV": 0.02, "onset_of_direct_absorption_at_10_per_μm_eV": 6.47, "direct_absorption_at_589_nm_per_μm": 0, "efficiency_of_an_ideal_solar_cell_0.5_μm_thick_by_direct_absorption_percent": 0.0}, "structure": {"cell": {"a": 6.565, "b": 13.037, "c": 5.847, "beta": 122.92}, "sites": [["Na", "4e", 0, 0.0557, 0.25], ["Na", "4e", 0, 0.8198, 0.25], ["Er", "4e", 0, 0.3067, 0.25], ["Er", "4e", 0, 0.5672, 0.25], ["O", "8f", 0.2056, 0.4365, 0.2082], ["O", "8f", 0.2296, 0.3119, 0.7099]], "relaxed_in": "r²SCAN", "starting_structure": "a measured one from the Crystallography Open Database"}, "ground_state": {"method": "r²SCAN", "program": "our DFT code", "energy_above_hull_meV_per_atom": 0, "magnetic_order_without_4f_moments": "none"}, "notes_on_the_results": {"notes": ["Every transition is moved up by 0.90 eV, which makes the least direct gap 5.87 eV, as in HSE06. That is also its band gap.", "The transition across r²SCAN's least direct gap, at Γ, is allowed: its Kane energy 2|p|²/m is 5.09 eV, as a mean over polarisations. That is summed over the 2 transitions within about 0.03 eV of the lowest. Another strong transition lies only 0.04 eV higher, and isn't counted.", "The polarisations' onsets lie close together: their spread, from where one reaches 1 per μm to where all do, is 0.05 eV.", "Up to 13 eV, the mean ε₂, smoothed, has a peak of 3.9 at 8.2 eV.", "The onsets share the error of HSE06's gap. In our tests on crystals other than halides to which it gave 4 to 6 eV, HSE06 missed 14 measured band gaps by 0.4 eV on average, nearly always too narrow, and 28 edges of absorption by as much, either way."], "on_the_method": {"known_error": "We have no test with 4f electrons held in the core, and in our tests on 54 other crystals with direct gaps over 1.2 eV, it missed the refractive index measured below the gap by 3% on average."}}, "run_times": {"this_property": ["Our DFT code, HSE06 single point with band energies (16 atoms, 36 k-points, bands at 4 k-points): 79 s on 16 vCPUs (AMD EPYC).", "Our DFT code, r²SCAN single point with independent-particle optics, 2 runs (16 atoms, 90 k-points): 19 s (1 k-point for the optics, 50 empty bands) and 8.2 min (67 empty bands) on 4 vCPUs (AMD EPYC).", "Together these used 55 vCPU-minutes."]}}